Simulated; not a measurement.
{"formula": "Y2NbRuSi2", "space_group": "P-4m2", "property": "relaxed structure and formation energy", "method": {"name": "r²SCAN", "program": "dft", "known_error": "On alloys and other crystals with few anions or none in our tests, it missed measured formation enthalpies by 0.05 eV per atom and volumes by 1.5% on average. Its competing phases and elements may have used any of our builds. Put on one zero, their energies agreed within 0.13 meV per atom in nine of ten, but about one magnetic run in fifty ended in another state."}, "notes": ["A learned potential took the relaxation's first steps, and DFT finished it. No distortion of lower symmetry was looked for, except any that an order of spins or orbitals brings, so the crystal may be unstable against one.", "The hull is built from a list of measured and predicted phases of these elements, in the same method. Most of those were relaxed by a learned potential and then loosely by DFT, which in a few left the potential's cell as it was.", "In our tests the cohesive energies of 22 transition metals missed by 0.4 eV per atom on average, and a compound carries its elements' errors in proportion.", "The states at the Fermi level are averaged over about 0.1 eV.", "Our list of phases has no other structure of this formula, so none was compared.", "r²SCAN can give a metal moments that are too large, or that the real one lacks, and can choose the wrong order."], "structure": {"cell": {"a": 3.97, "c": 7.506}, "sites": [["Y", "2g", 0, 0.5, 0.3474], ["Nb", "1a", 0, 0, 0], ["Ru", "1b", 0.5, 0.5, 0], ["Si", "2g", 0, 0.5, 0.7753]], "relaxed_in": "r²SCAN", "before_relaxation": {"source": "a calculated one from the Open Quantum Materials Database", "space_group": "P-4m2", "cell": {"a": 3.97, "c": 7.495}, "sites": [["Y", "2g", 0, 0.5, 0.349], ["Nb", "1a", 0, 0, 0], ["Ru", "1b", 0.5, 0.5, 0], ["Si", "2g", 0, 0.5, 0.7702]]}}, "values": {"formation_energy_eV_per_atom": -0.718, "energy_above_hull_meV_per_atom": 84, "cohesive_energy_eV_per_atom": 5.77, "band_gap_eV": 0.0, "states_at_fermi_level_per_eV_per_atom": 0.57, "unenhanced_sommerfeld_coefficient_mJ_per_K2_per_mol_of_atoms": 1.34, "density_g_per_cm3": 6.01, "volume_Å3_per_atom": 19.71, "magnetic_order": "antiferromagnetic", "kind_of_order_is_decided_in_this_method": true, "net_moment_μB_per_formula_unit": 0.0, "dimensions_of_bonding": 3, "is_polar": false, "nearest_neighbours_Å": {"Nb–Si": 2.6, "Ru–Si": 2.6, "Y–Si": 2.95}, "neighbours": {"Y": "5 Si (4 at 2.95 and 1 at 3.21 Å), 2 Nb at 3.28 Å, 2 Ru at 3.28 Å and 4 Y at 3.62 Å", "Nb": "4 Si at 2.60 Å, 4 Ru at 2.81 Å and 4 Y at 3.28 Å", "Ru": "4 Si at 2.60 Å, 4 Nb at 2.81 Å and 4 Y at 3.28 Å", "Si": "2 Nb at 2.60 Å, 2 Ru at 2.60 Å and 5 Y (4 at 2.95 and 1 at 3.21 Å)"}, "shortest_distances_of_other_pairs_Å": {"Nb–Nb": 3.97, "Ru–Ru": 3.97, "Si–Si": 3.97}, "lowest_mixture_of_other_formulas": [{"formula": "YNbSi", "space_group": "P4/nmm", "share_of_atoms": 0.5, "formation_energy_eV_per_atom": -0.718, "structure_is_from": "OQMD"}, {"formula": "YRuSi", "space_group": "P4/nmm", "share_of_atoms": 0.5, "formation_energy_eV_per_atom": -0.886, "structure_is_by_analogy": true}], "energy_above_that_mixture_meV_per_atom": 84}, "notes_on_the_results": {"notes": ["The formation energy is relative to hcp Y (ferromagnetic in r²SCAN, unlike the real metal; the moments lower that metal by about 40 meV per Y atom), bcc Nb, hcp Ru and diamond Si."]}, "run_times": {"relaxation_and_ground_state": ["The learned potential PET-MAD, first guess at the structure, which DFT may not use (6 atoms): 11 s on 4 vCPUs (Intel Xeon).", "r²SCAN single point, 9 runs: from 7 s (6 atoms, 384 k-points, light settings) to 35 s (12 atoms, 196 k-points, spin-polarised, light settings) on 4 vCPUs (AMD EPYC), summing to 3.0 min.", "r²SCAN single point, 4 runs (spin-polarised): from 18 s (12 atoms, 392 k-points) to 52 s (24 atoms, 96 k-points, light settings) on 16 vCPUs (AMD EPYC), summing to 1.9 min.", "r²SCAN relaxation (6 atoms, 384 k-points, spin-polarised, 5 steps): 14 s on 16 vCPUs (AMD EPYC).", "r²SCAN single point with band energies (12 atoms, 392 k-points, bands at 111 k-points, spin-polarised): 31 s on 16 vCPUs (AMD EPYC).", "Together these used 55 vCPU-minutes."]}}